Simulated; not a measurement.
{"formula": "AgIn5S8", "space_group": "F-43m", "property": "point defect", "of": {"defect": "Mg on In's site", "site": ["In", "4c", 0.25, 0.25, 0.25]}, "method": {"name": "r²SCAN supercell at one k-point, searched from several starting structures in PBEsol, corrected for its size, and set against HSE06's band edges", "program": "VASP 6.6.1, with our DFT code for the band edges and the permittivity, and pydefect 0.10.1 for the correction", "known_error": "Twenty-four acceptors' levels were 0.26 eV from measured ones on average, and mostly too deep; formation energies were 0.5 eV off for Schottky and Frenkel pairs, nearly all in halides, and a like calculation of neutral oxygen vacancies was 0.8 eV off."}, "notes": ["The remaining notes are on the crystal's structure and ground state.", "r²SCAN puts Cu's and Ag's filled d levels too high, so such a compound's gap is typically 0.6 to 1.1 eV too narrow, and can close."], "caution": "Some of these results are doubtful; see the notes after them.", "values": {"host_band_gap_eV": 0.95, "stable_charges": [1, -1], "further_charges_may_be_stable": true, "transition_levels": [{"charges": "+1/-1", "above_valence_band_eV": 0.18, "below_conduction_band_eV": 0.76}], "formation_energy_with_fermi_level_at_valence_band_top_eV": {"+3": 1.47, "+2": 0.89, "+1": 0.65, "-1": 1.01}, "formation_energy_with_fermi_level_in_mid_gap_eV": 0.54, "growth_for_these_energies": {"favours_the_defect": "most", "chemical_potentials_from_elements_at_0_K_eV": {"Mg": -3.4, "In": -1.96}, "in_equilibrium_with": ["elemental S", "solid AgInS₂ from the Materials Project", "solid MgIn₂S₄ from the Materials Project"]}}, "structure": {"cell": {"a": 10.882}, "sites": [["Ag", "4a", 0, 0, 0], ["In", "4c", 0.25, 0.25, 0.25], ["In", "16e", 0.6309, 0.6309, 0.6309], ["S", "16e", 0.3839, 0.3839, 0.3839], ["S", "16e", 0.8676, 0.8676, 0.8676]], "relaxed_in": "r²SCAN", "starting_structure": "a calculated one from the Materials Project"}, "ground_state": {"method": "r²SCAN", "program": "our DFT code", "energy_above_hull_meV_per_atom": 0, "magnetic_order": "none"}, "notes_on_the_results": {"notes": ["Charges from +3 to −1 were calculated, in a supercell of 56 atoms whose images lie 10.9 Å apart. There, at one mean-value k-point, away from Γ, VASP relaxed 16 defect structures with PBEsol, and then, with r²SCAN, the best at each charge that the defect held. A relaxation stops, often at its first step in the second functional, once it is predicted to gain under 4 meV more in the first or 8 meV in the second, and that gain is counted. One that runs out of steps may have up to 50 meV left. The size correction (after Kumagai and Oba) uses a static permittivity of 12.8, from our DFT code's perturbation theory with r²SCAN. That functional gives this crystal a direct gap of only 0.51 eV, so the permittivity is a rough one, from a coarse k-mesh that avoids the points of high symmetry. Of two sites it is on the one that is lowest at a charge of −1, by 0.39 eV in PBEsol. Its other charges were started only there, and on another site its levels may differ.", "Aligned by the mean electrostatic potential, HSE06's valence-band top lies 0.45 eV below r²SCAN's, and its conduction-band bottom 0.08 eV above r²SCAN's, whose gap is 0.43 eV with the supercell's settings. Unless it is said below, a deep level stays put while those edges move, so its depth changes by that edge's shift.", "The level (+1/−1) is where those two charges cross, but the charge 0 may be stable between them, since the search for a trapped hole found only one that has at most a quarter of its orbital on any one atom, and whose depth this method can't give. Such a carrier can still be a small polaron that one atom shares with its neighbours. By r²SCAN or r²SCAN+rVV10, with the self-interaction taken out, most that we examined had over two thirds of their orbital on seven atoms. The charge of +1 may not be stable at all, since the state at a charge of 0 may lie lower.", "At a charge of −1, it has 4 S at 2.51 Å, where In had 4 S at 2.52 Å. At a charge of +1, it has 4 S at 2.46 to 2.55 Å, where In had 4 S at 2.52 Å, and lies 0.3 Å off the site, and 2 S atoms have moved 0.8 to 1.0 Å off their sites, and two S have formed a bond of 2.13 Å.", "These further numbers aren't settled. At a charge of 0 the search for a trapped hole found one that is bound by 0.36 eV, but only 18% of it lies on its leading atom. The distortion that traps the hole costs 0.17 eV, so that its light would peak at 0.42 eV.", "At a charge of +3 and +2, where it isn't stable, the last carriers may be the band's own, which only so small a cell holds near the defect. The level (+1/−1) lies inside r²SCAN's own valence band, and would leave the gap if it moved with that edge to HSE06's. This Mg has no valence electron left to give once the defect's charge is −1, so at +1 the further holes are on the host's atoms. Only the nearest neighbours are listed, so longer bonds may be left out.", "The remaining notes are on the crystal's structure and ground state.", "Learned potentials relaxed some other structures of this formula and put them higher, and DFT didn't calculate them, so one may still be lower."]}, "run_times": {"this_property": ["Our DFT code, r²SCAN single point (14 atoms, 3×3×3 k-mesh): 5 s on 4 vCPUs (AMD EPYC 9R45).", "Our DFT code, HSE06 single point with band energies (14 atoms, 4×4×4 k-mesh, bands at 1 k-point): 77 s on 16 vCPUs (Intel Xeon).", "Our DFT code, HSE06 single point (14 atoms, 4×4×4 k-mesh): 43 s on 16 vCPUs (Intel Xeon).", "Our DFT code, r²SCAN single point with band energies (14 atoms, 4×4×4 k-mesh, bands at 4 k-points): 20 s on 4 vCPUs (Intel Xeon).", "Our DFT code, r²SCAN DFPT permittivity and Born charges with their ground state (14 atoms, 3×3×3 k-mesh): 5.4 min on 4 vCPUs (Intel Xeon).", "Our DFT code, r²SCAN DFPT Γ-point phonons with their ground state (14 atoms, 3×3×3 k-mesh): 10 min on 16 vCPUs (Intel Xeon).", "pydefect, finite-size charge corrections, 20 runs: 2 to 3 s each on 4 vCPUs (Intel Xeon), summing to 42 s.", "Its runs, timed or not, include those on the perfect crystal, and any on an element, but not those behind its hull of competing phases."]}}